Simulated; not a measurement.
{"formula": "Rb2Au2NpTe4", "space_group": "C2/m", "property": "band gap", "method": {"name": "HSE06, without phonons or spin–orbit coupling", "program": "dft", "known_error": "In our tests HSE06 left no gap in two magnets that are measured to have one of about 1 eV or more."}, "notes": ["The calculation keeps the crystal's symmetry, so it could miss a gap that needs orbitals or charges to order, or atoms to pair.", "The remaining notes are on the crystal's structure and ground state.", "A partly filled 5f shell has several states in r²SCAN, and a calculation can end in one that is up to 0.1 eV per atom above the lowest, with another gap and another ranking of the magnetic orders. In our tests, r²SCAN's volumes for metals with moments on uranium, plutonium or americium ran from 6% too small to 15% too large.", "The ground state's moments on neptunium are the spins alone, without the orbital moments that spin–orbit coupling brings. The real moments on neptunium, and their order, may be quite different, and in many such metals they vanish.", "DFT can miss strong correlation in the 5f bands of neptunium, so the real states at the Fermi level may be quite different.", "r²SCAN+rVV10 can give a metal moments that are too large, or that the real one lacks, and can choose the wrong order."], "caution": "The crystal's structure or ground state is in some doubt; see the notes after the results.", "structure": {"cell": {"a": 17.853, "b": 4.566, "c": 7.998, "beta": 110.96}, "sites": [["Rb", "4i", 0.1444, 0, 0.5989], ["Au", "4i", 0.3693, 0, 0.787], ["Np", "2a", 0, 0, 0], ["Te", "4i", 0.1935, 0, 0.1441], ["Te", "4i", 0.4861, 0, 0.2526]], "relaxed_in": "r²SCAN+rVV10", "starting_structure": "a calculated one from the Alexandria database"}, "values": {"band_gap_eV": 0.0}, "ground_state": {"method": "r²SCAN+rVV10", "program": "dft", "energy_above_hull_meV_per_atom": 45, "band_gap_eV": 0.0, "band_gap_with_spin_orbit_eV": 0.0, "magnetic_order": "antiferromagnetic", "kind_of_order_is_decided_in_this_method": false}, "notes_on_the_results": {"notes": ["The remaining notes are on the crystal's structure and ground state.", "The magnetic order is undecided, since the lowest states are too close to rank with confidence.", "An earlier run with moments ended about 15 meV per atom below the ground state that is given, in a state of the electrons that the final runs didn't find again. So the crystal's energy is probably too high by about that, and the differences between its magnetic orders are in doubt."]}, "run_times": {"this_property": ["HSE06 single point with band energies (18 atoms, 36 k-points, bands at 7 k-points, spin-polarised): 2.4 h on 32 vCPUs (Intel Xeon).", "PBEsol+U single point, 3 runs (18 atoms, 5 k-points, spin-polarised): 80 s to 5.5 min each on 4 vCPUs (Intel Xeon), summing to 9.0 min.", "PBEsol+U search for the lowest filling of the orbitals (18 atoms, 5 k-points, spin-polarised, light settings): 11 min on 4 vCPUs (Intel Xeon).", "HSE06 single point with band energies, with its SCF unconverged, 2 runs (18 atoms, 36 k-points, bands at 7 k-points, spin-polarised): 12 to 30 min each on 32 vCPUs (Intel Xeon).", "Together these used 99 vCPU-hours."]}}